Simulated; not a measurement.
{"formula": "C18H46Cl2N2O2Si2", "space_group": "P-1", "property": "orbital make-up of the electronic states", "method": {"name": "r²SCAN+rVV10, with Löwdin's projections of the states", "program": "our DFT code", "known_error": "In our tests on 61 crystals, our DFT code and VASP agreed within 0.05 eV on a centre and 1 point on a share nine times in ten, but another choice of orbitals often changes a share by 10 to 60% of itself, and typically moves a centre by 0.1 eV, or by 0.3 for an early metal's d and 0.7 for a metal's p."}, "notes": ["Our DFT code projects the states on free atoms' orbitals, made orthogonal by Löwdin's method, and our own script averages over energy, so counts and shares are approximate.", "A shell's centre is the mean energy of the middle 80% of its filled states, over all its element's atoms, and its marks are the means around their 10% and 90% points. Its count includes its share of the bonds, so a formally empty shell has one too.", "Energies are from the valence-band top, and states are counted down to −12 eV. A shell may have gaps between its marks, so its centre is a mean and needn't be a level. Weight in a distant band can pull a mark far out, and the centre too.", "The shares of the highest filled and the lowest empty state are means over any states that are degenerate with them. Those within 0.3 eV can differ, since a flatter band nearby can outweigh that state.", "The remaining notes are on the crystal's structure and ground state.", "In a crystal of molecules, the gap in r²SCAN+rVV10 was typically 35 to 45% narrower than by G₀W₀ in our tests."], "caution": "Some of these results are doubtful; see the notes after them.", "values": {"filled_shells": {"N 2p": {"electrons_per_atom": 3.6, "centre_eV": -7.08, "lower_mark_eV": -10.2, "upper_mark_eV": -3.4}, "H 1s": {"electrons_per_atom": 0.7, "centre_eV": -4.98, "lower_mark_eV": -11.1, "upper_mark_eV": -2.0}, "Si 3p": {"electrons_per_atom": 1.5, "centre_eV": -3.48, "lower_mark_eV": -10.3, "upper_mark_eV": -0.3}, "C 2p": {"electrons_per_atom": 3.2, "centre_eV": -3.99, "lower_mark_eV": -7.4, "upper_mark_eV": -1.4}, "O 2p": {"electrons_per_atom": 4.8, "centre_eV": -3.12, "lower_mark_eV": -7.5, "upper_mark_eV": -0.5}, "Cl 3p": {"electrons_per_atom": 5.7, "centre_eV": -0.36, "lower_mark_eV": -1.0, "upper_mark_eV": -0.1}}, "shares_within_0.3_eV_of_the_valence_band_top_percent": {"Cl 3p": 65, "C 2p": 18, "H 1s": 6, "O 2p": 5, "Si 3p": 4, "N 2p": 1, "the rest": 2}, "shares_within_0.3_eV_of_the_conduction_band_bottom_percent": {"H 1s": 45, "C 2p": 8, "Si 3p": 1, "the rest": 45}, "shares_of_the_highest_filled_state_percent": {"Cl 3p": 88, "O 2p": 5, "C 2p": 4, "H 1s": 1, "the rest": 1}, "shares_of_the_lowest_empty_state_percent": {"H 1s": 46, "C 2p": 7, "Si 3p": 1, "the rest": 46}}, "structure": {"cell": {"a": 6.131, "b": 6.203, "c": 18.475, "alpha": 88.86, "beta": 88.02, "gamma": 62.12}, "sites": [["N", "2i", 0.1785, 0.2468, 0.4347], ["H", "2i", 0.0141, 0.7487, 0.6571], ["H", "2i", 0.0299, 0.2196, 0.6913], ["H", "2i", 0.0344, 0.3885, 0.7666], ["H", "2i", 0.0733, 0.6202, 0.4372], ["H", "2i", 0.0774, 0.9207, 0.8881], ["H", "2i", 0.0817, 0.6261, 0.0888], ["H", "2i", 0.1215, 0.0969, 0.0432], ["H", "2i", 0.1306, 0.1926, 0.1321], ["H", "2i", 0.1415, 0.1215, 0.4632], ["H", "2i", 0.1598, 0.0688, 0.772], ["H", "2i", 0.1756, 0.4547, 0.5622], ["H", "2i", 0.2185, 0.3448, 0.3283], ["H", "2i", 0.27, 0.646, 0.0174], ["H", "2i", 0.275, 0.6145, 0.7814], ["H", "2i", 0.3138, 0.8245, 0.3622], ["H", "2i", 0.2896, 0.4096, 0.8939], ["H", "2i", 0.3598, 0.2089, 0.4469], ["H", "2i", 0.4026, 0.4248, 0.086], ["H", "2i", 0.4, 0.097, 0.8744], ["H", "2i", 0.4319, 0.1886, 0.9619], ["H", "2i", 0.4344, 0.6052, 0.6993], ["H", "2i", 0.4561, 0.0804, 0.6515], ["H", "2i", 0.4999, 0.7177, 0.7777], ["Si", "2i", 0.2987, 0.7326, 0.2182], ["C", "2i", -0.0055, 0.503, 0.541], ["C", "2i", 0.0085, 0.2336, 0.7504], ["C", "2i", 0.1088, 0.0564, 0.1008], ["C", "2i", 0.1726, 0.2137, 0.3557], ["C", "2i", 0.2628, 0.6128, 0.0756], ["C", "2i", 0.3079, 0.7971, 0.1183], ["C", "2i", 0.3581, 0.957, 0.3335], ["C", "2i", 0.4387, 0.226, 0.9038], ["C", "2i", 0.4549, 0.5784, 0.7579], ["O", "2i", 0.3493, 0.9432, 0.2575], ["Cl", "2i", 0.294, 0.8378, 0.5522]], "relaxed_in": "r²SCAN+rVV10", "starting_structure": "a measured one from the Crystallography Open Database"}, "ground_state": {"method": "r²SCAN+rVV10", "program": "our DFT code", "energy_above_hull_meV_per_atom": 122, "magnetic_order": "none"}, "notes_on_the_results": {"notes": ["What a shell has below the lowest energy that is counted, as in the 2s bands of N, O and F, is left out, so its count can be short. That limit may run through a band here, so the marks and centres of N 2p, H 1s and Si 3p may depend on it.", "The rest of the states lies in shells that aren't named, such as most elements' outer s, or in no orbital, as between the atoms. At the conduction-band bottom it is so large that the named shells are a poor description.", "The remaining notes are on the crystal's structure and ground state.", "Its volume ends 6% smaller than in the measured structure from which it began. The calculation leaves out thermal and zero-point expansion."]}, "run_times": {"this_property": ["Our DFT code, r²SCAN+rVV10 single point with density of states (72 atoms, 75 k-points, 300-point k-mesh for the density of states): 2.0 min on 16 vCPUs (AMD EPYC)."]}}